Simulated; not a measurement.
{"subject": "Diffusion of one W adatom on two layers of pseudomorphic Cu on W(110)", "series": ["Adatoms on two layers of pseudomorphic Cu on W(110), in which the adatom changes", "W adatoms on W(110), with a pseudomorphic cap beneath them, in which the cap changes"], "substrate": "The cell has Cu₃₂W₄₈ and one adatom, in 10.95 × 10.95 Å at 109°, and is 24.4 Å high. It was cut from the bcc crystal (a = 3.162 Å in r²SCAN+rVV10), with close-packed rows along x, and its lowest 32 atoms are held. The added element's arrangement is a chosen model, begun on the sites that continue the metal's own stacking, and wasn't compared with others, such as mixed, clustered or misfitted ones. The clean slab was relaxed in each semilocal method, also from one random shake, after which it distorted by up to 0.60 Å in r²SCAN+rVV10 (which lowers the cell by 0.25 eV). Each method keeps its own lowest structure, and the others' began from r²SCAN+rVV10's. No other reconstruction was tried, whatever the real face does.", "method": {"r²SCAN+rVV10": "Plane-wave PAW in the DFT code, with a cutoff of 450 eV (the middle of a smooth one), 3 × 3 k-points centred on Γ, Gaussian smearing of 0.15 eV extrapolated to zero, and a dipole correction. Spin is collinear, with a free moment. Each site and saddle is converged to 0.03 eV/Å on DFT's own forces, and each saddle's DFT curvature along its path is negative or nearly zero, unless a doubt says otherwise. Forces had an SCF tolerance of 1e-6 eV an atom, which is looser than the default. Each energy had the default, and the program's search for lower electronic states.", "PBEsol": "Converged in the same way at its own lattice constant (-0.2%), with a cutoff of 420 eV. Its points began at r²SCAN+rVV10's, and it had no search of its own for other sites or paths.", "RPBE": "Converged in the same way at its own lattice constant (+1.1%), with a cutoff of 420 eV. r²SCAN+rVV10's points didn't give its barriers, so it had a search of its own, from those paths.", "search": "The learned potential PET-MAD-S v1.6.0, corrected to this case's 114 r²SCAN+rVV10 points, proposed the structures. From 18 unlike places it found 2 sites and traced 6 paths between sites. Exchange with the surface's atoms isn't covered. Every energy here is DFT's, but which sites a saddle joins, and the stability of each point in other directions, rest on that corrected potential.", "left_out": "The energies have no zero-point or thermal part, and no spin–orbit coupling. The cell is neutral, and the surface has no defects but those named."}, "known_errors": ["No measurement on a strained, capped, alloyed or partly covered metal was compared. Against 87 measured barriers on flat faces, mostly of metals, r²SCAN+rVV10's median error is 26% (0.08 eV), more often too high than too low, which misses our mark of 20%. Between cases that share an adatom or a substrate and differ by over 0.1 eV, it has the right order in 169 of 186 pairs, with a mean error of 47% of the mean difference. The measurements have errors too, and those of different laboratories sometimes differ severalfold. On the 67 that all three have, the median errors are 25% in r²SCAN+rVV10, 26% in PBEsol and 19% in RPBE.", "Against 26 measured adsorption energies of metal atoms, nearly all on metals, r²SCAN+rVV10's median error is 26% (0.53 eV; always guessing the measured median gives 15%), and it binds too strongly in 21. That misses our mark of 10%.", "A harder search from other starts, begun on another potential, was made for 24 random cases of this sort. It changed none of 31 barriers by over 0.03 eV, and 2 more had a value in only one of the searches. Rearranged structures are only met by chance, and it met one over 0.1 eV below the usual search's lowest in 1 of those cases. In one its lowest site was 1.6 eV (20%) higher.", "In 15 random cases on flat metals, two more layers with a finer k-mesh and more vacuum changed barriers by a mean of 0.01 eV (2% of their mean size) and at most 0.03 eV, and adsorption energies by a mean of 0.04 eV (1% or less of their mean size) and at most 0.14 eV. In 1 case the larger cell gave no barrier. In one more the two cells' lowest sites were unlike structures, 2.8 eV apart.", "In 11 random cases on flat metals, a wider cell changed barriers by a mean of 0.01 eV (3% of their mean size) and at most 0.07 eV, and adsorption energies by a mean of 0.04 eV (1% of their mean size) and at most 0.11 eV. In one more the two cells' lowest sites were unlike structures, 1.1 eV apart."], "meanings": "An adsorption energy is from the clean slab and the free atom, and is negative where the atom binds. A barrier for hopping is the highest saddle on the lowest route that was found from the adatom's lowest site to a copy of it, less that site's energy. A structure counts as rearranged, and not as a site, if an atom of the slab has left its place, or if the adatom lies over 2 Å below where it would touch the slab from above (by covalent radii).", "doubts": ["Some of these results are doubtful; see the notes after them."], "not_found": ["RPBE has no barrier for hopping in the easiest direction, as the starts that were followed sank or reacted on the learned potential. That is no proof that DFT has no site on the surface.", "The barrier for hopping in the easiest direction isn't given in r²SCAN+rVV10 and PBEsol, as r²SCAN+rVV10's lowest route is at its top mostly a shift of the whole reconstructed layer, and not a move of the adatom. That route's top lies 0.50 and 0.49 eV above the site.", "r²SCAN+rVV10 has no barrier for hopping in any other direction, as its search found no stable site or no path for that.", "The adsorption energy isn't given in r²SCAN+rVV10 and PBEsol, as the adatom seems to set off a change of the whole top layer, which the clean slab lacks.", "The adsorption energy in the rearranged structure isn't given in r²SCAN+rVV10, as the adatom seems to set off a change of the whole top layer, which the clean slab lacks."], "sites_and_saddles_in_r²SCAN+rVV10": {"lowest site": {"nearest_neighbours_A": "1 Cu at 2.44, 1 Cu at 2.51, 1 Cu at 2.53, 1 Cu at 2.57, 1 Cu at 2.66, 1 Cu at 2.68, 1 Cu at 2.75, 1 Cu at 2.87, 1 Cu at 2.88", "height_over_the_clean_slab's_outermost_atom_A": 0.17, "most_displaced_atom_of_the_slab": "Cu, by 1.38 Å, with its neighbours 1 Cu at 2.41, 1 Cu at 2.42, 1 Cu at 2.46, 1 Cu at 2.54, 1 W at 2.57, 1 Cu at 2.60, 1 Cu at 2.65, 1 Cu at 2.74 Å", "adatom's_Bader_charge_e": 0.44, "adatom's_Hirshfeld_moment_muB": 1.39, "cell's_moment_muB": 1.74, "atoms_around_the_adatom_A": "W 0.00 0.00 0.00; Cu -1.26 0.55 -2.02; Cu 1.41 0.46 -2.03; Cu -1.46 -2.06 0.12; Cu 2.51 -0.58 -0.09; Cu -0.57 2.60 0.02; Cu 1.86 1.93 -0.16; Cu -0.23 -1.93 -1.95; Cu -2.58 1.24 -0.11; Cu 1.07 -2.67 -0.04; Cu 0.67 3.06 -2.01; Cu -3.67 -1.01 -0.04; Cu 2.49 -2.08 -1.99; Cu -2.84 -2.13 -1.98; W 0.65 -0.80 -4.04; Cu -2.05 3.11 -1.90"}, "saddle of the hop in the easiest direction, whose barrier isn't given": {"energy_over_the_lowest_site_eV": 0.496, "nearest_neighbours_A": "1 Cu at 2.39, 1 Cu at 2.45, 1 Cu at 2.54, 1 Cu at 2.55, 1 Cu at 2.63, 1 Cu at 2.64, 1 Cu at 2.67, 1 Cu at 2.79", "height_over_the_clean_slab's_outermost_atom_A": 0.13, "most_displaced_atom_of_the_slab": "Cu, by 2.47 Å, with its neighbours 1 Cu at 2.32, 1 Cu at 2.35, 1 W at 2.45, 1 Cu at 2.50 Å", "adatom's_Bader_charge_e": 0.51, "adatom's_Hirshfeld_moment_muB": 0.0, "adatom's_rough_share_of_the_motion_along_the_path": 0.24, "atoms_around_the_adatom_A": "W 0.00 0.00 0.00; Cu -1.16 0.59 -2.00; Cu 0.65 -2.16 0.94; Cu 1.58 0.48 -1.92; Cu 0.12 2.54 0.12; Cu 2.51 -0.79 -0.02; Cu -2.57 -0.60 -0.03; Cu 0.37 -1.97 -1.76; Cu -2.16 1.77 -0.02; Cu -1.35 -2.72 -0.15; Cu 2.48 1.82 -0.17; Cu 1.02 3.09 -1.98; Cu -2.72 -1.90 -2.01; Cu -1.71 3.11 -1.97; Cu 2.16 -3.47 -0.25; W 0.95 -0.76 -3.98; Cu 3.07 -2.08 -1.95"}, "rearranged structure": {"energy_over_the_lowest_site_eV": -2.682, "place": "beneath the surface", "nearest_neighbours_A": "1 W at 2.55, 1 Cu at 2.64, 1 Cu at 2.67, 1 W at 2.68, 1 Cu at 2.69, 1 Cu at 2.75, 1 Cu at 2.76, 1 Cu at 2.81, 1 Cu at 2.88, 1 W at 2.88", "height_over_the_clean_slab's_outermost_atom_A": -1.71, "most_displaced_atom_of_the_slab": "Cu, by 2.84 Å, with its neighbours 1 Cu at 2.42, 1 Cu at 2.45, 1 Cu at 2.52, 1 W at 2.59, 1 Cu at 2.59, 1 W at 2.61, 1 Cu at 2.63, 1 Cu at 2.77, 1 Cu at 2.80, 1 W at 2.81, 1 W at 2.96, 1 W at 3.08 Å", "adatom's_Bader_charge_e": 0.34, "adatom's_Hirshfeld_moment_muB": 0.0, "atoms_around_the_adatom_A": "W 0.00 0.00 0.00; W 0.98 1.02 -2.13; Cu 0.90 -1.49 1.99; Cu -1.46 -1.37 1.77; W -0.84 -1.50 -2.06; Cu -1.79 1.21 1.59; Cu 1.80 0.66 1.97; Cu 0.86 -2.62 -0.13; Cu -2.80 -0.26 -0.04; Cu 2.16 1.91 -0.08; W -1.75 1.07 -2.03; Cu 2.85 -0.69 0.12; Cu 0.45 2.52 1.57; Cu -1.21 2.86 -0.04; W 1.89 -1.54 -2.14; Cu -1.77 -2.82 -0.10; Cu -0.17 -3.83 1.67; W 0.05 3.61 -2.14"}}, "clean_surface": {"work_function_eV": {"r²SCAN+rVV10": 4.23, "PBEsol": 4.31, "RPBE": 4.03}, "top_layer's_d_band_centre_from_the_Fermi_level_eV": {"r²SCAN+rVV10": {"Cu": -2.3}}}, "free_atom": {"moment_muB": {"r²SCAN+rVV10": 6.0, "PBEsol": 6.0, "RPBE": 6.0}, "note": "Each is that method's lowest state, while the real atom has 4 unpaired electrons (by ASE's table)."}, "notes_on_the_results": {"doubts": ["The search met a structure in which the atom has gone beneath the surface, or displaced or reacted with its atoms, and which is 2.68 eV lower in r²SCAN+rVV10. So any barriers are those of a metastable adatom, and the barrier to that structure, which wasn't calculated, may be lower.", "At the lowest site one of the slab's atoms has moved by 1.4 Å, so the adatom is partly embedded or the surface has buckled under it.", "At the saddle of the hop in the easiest direction an atom far from the adatom has moved by 0.4 Å, so its energy probably depends on the cell's size.", "At the rearranged structure an atom far from the adatom has moved by 1.4 Å, so its energy probably depends on the cell's size.", "The methods give the adatom unlike spins at its lowest site, with 1.4 μB in r²SCAN+rVV10 and 0.0 μB in PBEsol."]}, "run_times": ["r²SCAN+rVV10 relaxation of a bulk metal in the DFT code (1 atoms): 9 s on 8 vCPUs (AMD EPYC).", "r²SCAN+rVV10 relaxation of a clean slab (80 atoms): 672 s on 16 vCPUs (AMD EPYC).", "search for sites and paths on the learned potential PET-MAD-S v1.6.0 (81 atoms): 2,946 s on 8 vCPUs (AMD EPYC).", "r²SCAN+rVV10 single points that steer the search in the DFT code, 19 runs (81 atoms): 300 to 961 s each on 16 vCPUs (AMD EPYC, AMD EPYC 9755, Intel Xeon).", "search for sites and paths on the learned potential PET-MAD-S v1.6.0, corrected to the DFT points so far, 16 runs (81 atoms): 41 to 2,571 s each on 8 vCPUs (AMD EPYC, Intel Xeon).", "r²SCAN+rVV10 points that settle a minimum, and its search for lower states, in the DFT code, 3 runs (81 atoms): 1,298 to 2,610 s each on 16 vCPUs (Intel Xeon, Intel Xeon 6975P-C).", "r²SCAN+rVV10 points that settle a saddle, and its search for lower states, in the DFT code, 8 runs (81 atoms): 921 to 3,013 s each on 16 vCPUs (AMD EPYC, Intel Xeon, Intel Xeon 6975P-C).", "r²SCAN+rVV10 single point of a clean slab, with the search for lower states, in the DFT code (80 atoms): 781 s on 16 vCPUs (AMD EPYC).", "r²SCAN+rVV10 states of a free atom in the DFT code (1 atoms): 31 s on 8 vCPUs (AMD EPYC).", "PBEsol relaxation of a bulk metal in the DFT code (1 atoms): 8 s on 8 vCPUs (AMD EPYC).", "PBEsol relaxation of a clean slab, 2 runs (80 atoms): 79 to 323 s each on 16 vCPUs (AMD EPYC).", "PBEsol single point of a clean slab, with the search for lower states, in the DFT code (80 atoms): 366 s on 16 vCPUs (AMD EPYC).", "PBEsol states of a free atom in the DFT code (1 atoms): 13 s on 8 vCPUs (AMD EPYC).", "PBEsol points that settle a minimum, and its search for lower states, in the DFT code, 2 runs (81 atoms): 410 to 1,433 s each on 16 vCPUs (AMD EPYC, AMD EPYC 9755).", "PBEsol single points that steer the search in the DFT code, 7 runs (81 atoms): 104 to 258 s each on 16 vCPUs (AMD EPYC 9755, Intel Xeon, Intel Xeon 6975P-C).", "RPBE relaxation of a bulk metal in the DFT code (1 atoms): 7 s on 8 vCPUs (AMD EPYC).", "RPBE relaxation of a clean slab, 2 runs (80 atoms): 57 to 346 s each on 16 vCPUs (AMD EPYC).", "RPBE single point of a clean slab, with the search for lower states, in the DFT code (80 atoms): 919 s on 16 vCPUs (AMD EPYC 9755).", "RPBE states of a free atom in the DFT code (1 atoms): 13 s on 8 vCPUs (AMD EPYC).", "RPBE points that settle a minimum, and its search for lower states, in the DFT code, 2 runs (81 atoms): 954 to 1,090 s each on 16 vCPUs (AMD EPYC, Intel Xeon 6975P-C).", "RPBE single points that steer the search in the DFT code, 4 runs (81 atoms): 87 to 427 s each on 16 vCPUs (AMD EPYC, Intel Xeon 6975P-C).", "r²SCAN+rVV10 single points that steer the search in the DFT code, 2 runs (81 atoms): 22 to 35 s each on one H100.", "r²SCAN+rVV10 points that settle a saddle, and its search for lower states, in the DFT code, 3 runs (81 atoms): 69 to 141 s each on one H100.", "PBEsol points that settle a saddle, and its search for lower states, in the DFT code, 2 runs (81 atoms): 64 to 65 s each on one H100.", "RPBE points that settle a saddle, and its search for lower states, in the DFT code, 2 runs (81 atoms): 31 to 73 s each on one H100.", "search for sites and paths on the learned potential PET-OMat-S v1.0.0, corrected to the DFT points so far, 3 runs (81 atoms): 35 to 187 s each on 8 vCPUs (AMD EPYC, Intel Xeon).", "RPBE single points that steer the search in the DFT code, 3 runs (81 atoms): 12 to 24 s each on one H100.", "RPBE points that settle a minimum, and its search for lower states, in the DFT code (81 atoms): 38 s on one H100."]}